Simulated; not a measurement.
{"formula": "LaPd2In2", "space_group": "P2_1/m", "property": "orbital make-up of the electronic states", "method": {"name": "r²SCAN, with Löwdin's projections of the states", "program": "our DFT code", "known_error": "In our tests on 61 crystals, our DFT code and VASP agreed within 0.05 eV on a centre and 1 point on a share nine times in ten, but another choice of orbitals often changes a share by 10 to 60% of itself, and typically moves a centre by 0.1 eV, or by 0.3 for an early metal's d and 0.7 for a metal's p."}, "notes": ["Our DFT code projects the states on free atoms' orbitals, made orthogonal by Löwdin's method, and our own script averages over energy, so counts and shares are approximate.", "A shell's centre is the mean energy of the middle 80% of its filled states, over all its element's atoms, and its marks are the means around their 10% and 90% points. Its count includes its share of the bonds, so a formally empty shell has one too.", "Energies are from the Fermi level, and states are counted down to −12 eV, or −17 for La 5d, In 5s and In 5p. A shell may have gaps between its marks, so its centre is a mean and needn't be a level. Weight in a distant band can pull a mark far out, and the centre too.", "Densities of states are of both spins, and are converged to about 5%, except beside narrow peaks and in dips. Those at the Fermi level are averaged over about 0.1 eV, so beside a steep edge they take in its tail.", "The rest of the states lies in shells that aren't named, such as most elements' outer s, or in no orbital, as between the atoms. Most metals' empty p shells aren't projected on, so their neighbours' counts and shares take in part of that weight.", "The d shell of La is wide enough to take in part of the neighbours' states, so its weight in the filled states and at the Fermi level can be too high.", "The f shell of La is empty in the free atom, so its count is mixed in from other states, and its weight in the filled states and at the Fermi level depends much on the projection.", "These states are calculated without spin–orbit coupling, which would split In 5p."], "caution": "The crystal's structure or ground state is in some doubt; see the notes after the results.", "structure": {"cell": {"a": 4.896, "b": 4.705, "c": 10.039, "beta": 96.64}, "sites": [["La", "2e", 0.2602, 0.25, 0.2614], ["Pd", "2e", 0.1837, 0.25, 0.8726], ["Pd", "2e", 0.6676, 0.25, 0.5011], ["In", "2e", 0.1923, 0.25, 0.612], ["In", "2e", 0.7163, 0.25, 0.9957]], "relaxed_in": "r²SCAN", "starting_structure": "a calculated one from the Alexandria database"}, "values": {"filled_shells": {"La 5d": {"electrons_per_atom": 2.0, "centre_eV": -2.26, "lower_mark_eV": -5.8, "upper_mark_eV": -0.2}, "La 4f": {"electrons_per_atom": 0.2, "centre_eV": -1.86, "lower_mark_eV": -4.2, "upper_mark_eV": -0.2}, "Pd 4d": {"electrons_per_atom": 9.3, "centre_eV": -3.17, "lower_mark_eV": -4.3, "upper_mark_eV": -2.1}, "In 5s": {"electrons_per_atom": 1.2, "centre_eV": -5.76, "lower_mark_eV": -7.5, "upper_mark_eV": -1.6}, "In 5p": {"electrons_per_atom": 2.0, "centre_eV": -2.43, "lower_mark_eV": -5.4, "upper_mark_eV": -0.3}}, "states_at_the_fermi_level_per_eV_per_atom": 0.51, "mean_states_per_eV_per_atom_in_ranges_from_the_fermi_level": {"−1.5 to 0 eV": 0.52, "−0.3 to 0 eV": 0.57, "0 to 0.3 eV": 0.49, "0 to 1.5 eV": 0.55}, "shares_at_the_fermi_level_percent": {"In 5p": 41, "La 5d": 31, "Pd 4d": 14, "In 5s": 3, "La 4f": 3, "the rest": 6}, "states_at_the_fermi_level_per_eV_per_atom_of_its_element": {"La 5d": 0.81, "La 4f": 0.081, "Pd 4d": 0.18, "In 5s": 0.045, "In 5p": 0.53}}, "ground_state": {"method": "r²SCAN", "program": "our DFT code", "energy_above_hull_meV_per_atom": 28, "magnetic_order": "none"}, "notes_on_the_results": {"notes": ["Within 1.5 eV of the Fermi level the density of states, per eV and atom and averaged over about 0.1 eV, is highest (0.66) at the upper end of that range. Within 1.5 eV of the Fermi level it is lowest (0.34) at the lower end of that range.", "The remaining notes are on the crystal's structure and ground state.", "The crystal's relaxation moved far from the starting structure.", "Learned potentials relaxed some other structures of this formula and put them higher, and DFT didn't calculate them, so one may still be lower."]}, "run_times": {"this_property": ["Our DFT code, r²SCAN single point with density of states (10 atoms, 224 k-points, 1,372-point k-mesh for the density of states): 41 s on 16 vCPUs (AMD EPYC)."]}}